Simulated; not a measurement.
{"formula": "YSc", "space_group": "C2/m", "property": "a calculation that gave no result", "of": {"calculation": "magnetocrystalline anisotropy", "settings": {"functional": "r2SCAN", "self-consistent": false}}, "method": {"name": "magnetocrystalline anisotropy, for the crystal as relaxed in r²SCAN", "program": "dft"}, "notes": ["The remaining notes are on the crystal's structure and ground state.", "r²SCAN can give a metal moments that are too large, or that the real one lacks, and can choose the wrong order."], "caution": "The crystal's structure or ground state is in some doubt; see the notes after the results.", "structure": {"cell": {"a": 12.41, "b": 3.527, "c": 5.937, "beta": 116.61}, "sites": [["Y", "4i", 0.1159, 0, 0.2977], ["Sc", "4i", 0.3629, 0, 0.1883]], "relaxed_in": "r²SCAN", "starting_structure": "a calculated one from the Alexandria database"}, "ground_state": {"method": "r²SCAN", "program": "dft", "energy_above_hull_meV_per_atom": 39, "magnetic_order": "antiferromagnetic", "kind_of_order_is_decided_in_this_method": false}, "notes_on_the_results": {"notes": ["The anisotropy is not settled, since the spins' response to spin–orbit coupling could not be solved.", "The remaining notes are on the crystal's structure and ground state.", "Another structure of this formula, one from Alexandria in space group Pmma, lies 9 meV per atom below the crystal.", "The magnetic order is undecided, since the lowest states are too close to rank with confidence."]}, "run_times": {"this_calculation": ["r²SCAN single point with force-theorem magnetic anisotropy, stopped by an error (8 atoms, 225 k-points, spin-polarised): 40 s on 16 vCPUs (AMD EPYC)."]}}